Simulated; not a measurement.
{"formula": "K2PbSnSb2", "space_group": "P3m1", "property": "electric field gradients and quadrupole couplings", "method": {"name": "r²SCAN+rVV10", "program": "dft", "known_error": "In our tests on 74 crystals, 83 quadrupole couplings of various elements lay typically 10% from the measured ones, and within 25% four times in five, though small ones can be far off."}, "notes": ["The gradients are for atoms at rest. Vzz is the tensor's principal value of largest size. A coupling is the size of eQVzz/h, for the isotope's tabulated quadrupole moment Q (Stone, IAEA, INDC(NDS)-0833, 2021). A site's number counts its element's sites in the structure's order.", "Spin–orbit coupling is left out, which can move the gradients at and beside Pb, Sn and Sb. In our tests it moved some heavy elements' by next to nothing, and Bi's in Bi₂Se₃ by over half.", "We haven't compared a gradient at Pb with measurement, so the known error doesn't cover it.", "The remaining notes are on the crystal's structure and ground state.", "Without spin–orbit coupling, the gap in r²SCAN+rVV10 of a compound of Pb, Bi or Po can be far wider than the real one, as it is in PbTe and Bi₂Te₃."], "structure": {"cell": {"a": 5.586, "c": 7.232}, "sites": [["K", "1a", 0, 0, 0], ["K", "1a", 0, 0, 0.4946], ["Pb", "1b", "1/3", "2/3", 0.7117], ["Sn", "1c", "2/3", "1/3", 0.2102], ["Sb", "1b", "1/3", "2/3", 0.2707], ["Sb", "1c", "2/3", "1/3", 0.7869]], "relaxed_in": "r²SCAN+rVV10", "starting_structure": "a calculated one from the Open Quantum Materials Database"}, "values": {"sites": {"K1": {"Vzz_1e21_V_per_m2": 1.51, "asymmetry": 0.0, "isotope": "39K", "quadrupole_coupling_size_MHz": 2.2, "highest_NQR_line_MHz": 1.1}, "K2": {"Vzz_1e21_V_per_m2": 1.46, "asymmetry": 0.0, "isotope": "39K", "quadrupole_coupling_size_MHz": 2.13, "highest_NQR_line_MHz": 1.06}, "Pb": {"Vzz_1e21_V_per_m2": -1.12, "asymmetry": 0.0}, "Sn": {"Vzz_1e21_V_per_m2": -2.17, "asymmetry": 0.0}, "Sb1": {"Vzz_1e21_V_per_m2": -3.09, "asymmetry": 0.0, "Vzz_axis": "along c (towards a neighbouring Pb)", "isotope": "121Sb", "quadrupole_coupling_size_MHz": 40.6, "highest_NQR_line_MHz": 12.2}, "Sb2": {"Vzz_1e21_V_per_m2": 4.55, "asymmetry": 0.0, "Vzz_axis": "along c (towards a neighbouring Sn)", "isotope": "121Sb", "quadrupole_coupling_size_MHz": 59.8, "highest_NQR_line_MHz": 17.9}}}, "ground_state": {"method": "r²SCAN+rVV10", "program": "dft", "energy_above_hull_meV_per_atom": 93, "magnetic_order": "none"}, "notes_on_the_results": {"notes": ["By Löwdin's projections, Sb1's p orbital along the axis of Vzz holds 1.23 electrons, and the two across it 1.22 each on average; Sb2's p orbital along the axis of Vzz holds 1.19 electrons, and the two across it 1.26 each on average. These counts move charge from anions to cations, so they compare only between sites with like neighbours, and to about 0.03 electron. In our tests an imbalance of under 0.2 electron followed the gradient poorly.", "The remaining notes are on the crystal's structure and ground state.", "Spin–orbit coupling takes the ground state's density of states at the Fermi level from 0.00 to 0.13 per eV per atom."]}, "run_times": {"this_property": ["r²SCAN+rVV10 single point with electric field gradients (6 atoms, 240 k-points): 19 s on 4 vCPUs (Intel Xeon).", "r²SCAN+rVV10 single point (6 atoms, 240 k-points): 24 s on 4 vCPUs (Intel Xeon).", "Together these used 2.9 vCPU-minutes."]}}